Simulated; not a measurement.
{"formula": "ZnMo2O7", "space_group": "P2_1", "property": "point defect", "of": {"defect": "interstitial H"}, "method": {"name": "r²SCAN supercell at one k-point, searched from several starting structures in PBEsol, corrected for its size, and set against HSE06's band edges", "program": "VASP 6.6.1, with our DFT code for the band edges and the permittivity, our DFT code for the search for higher spins, and pydefect 0.10.1 for the correction"}, "notes": ["Charges from +1 to −1 were calculated, in a supercell of 60 atoms whose images lie 9.8 Å apart. There, at one mean-value k-point, away from Γ, VASP relaxed eleven defect structures with PBEsol, and then, with r²SCAN, the best at each charge that the defect held. A relaxation stops, often at its first step in the second functional, once it is predicted to gain under 4 meV more in the first or 8 meV in the second, and that gain is counted. One that runs out of steps may have up to 50 meV left. The size correction (after Kumagai and Oba) uses a static permittivity of 6.3 to 8.3 by axis.", "The remaining notes are on the crystal's structure and ground state.", "In a wide-gap oxide of Ti, V, Nb, Ta, Mo or W, the gap in r²SCAN is typically 0 to 15% below the measured edge of absorption, by our tests."], "caution": "The crystal's structure or ground state is in some doubt; see the notes after the results.", "structure": {"cell": {"a": 5.303, "b": 8.843, "c": 7.757, "beta": 84.76}, "sites": [["Zn", "2a", 0.148, 0, 0.3988], ["Mo", "2a", 0.3249, 0.4749, 0.8893], ["Mo", "2a", 0.3853, 0.6155, 0.3385], ["O", "2a", 0.0248, 0.5058, 0.8195], ["O", "2a", 0.1965, 0.4894, 0.4658], ["O", "2a", 0.2543, 0.7882, 0.409], ["O", "2a", 0.3099, 0.0889, 0.5983], ["O", "2a", 0.4023, 0.2853, 0.8654], ["O", "2a", 0.3266, 0.5333, 0.1191], ["O", "2a", 0.4558, 0.0772, 0.244]], "relaxed_in": "r²SCAN", "starting_structure": "a calculated one from the Alexandria database"}, "values": {"host_band_gap_eV": 4.85, "stable_charges": [1, 0, -1], "transition_levels": [{"charges": "+1/0", "above_valence_band_eV": 3.48, "below_conduction_band_eV": 1.37}, {"charges": "0/-1", "above_valence_band_eV": 4.57, "below_conduction_band_eV": 0.28}], "formation_energy_with_fermi_level_at_valence_band_top_eV": {"+1": -2.2, "0": 1.29, "-1": 5.86}, "formation_energy_with_fermi_level_in_mid_gap_eV": 0.23, "growth_for_these_energies": {"favours_the_defect": "most", "chemical_potentials_from_elements_at_0_K_eV": {"H": -0.96}, "in_equilibrium_with": ["the phases into which the crystal would decompose, in its place", "solid MoO₃ from the Materials Project", "solid Mo₉O₂₆ from the Materials Project", "solid MoO₃·2H₂O from the Materials Project"]}, "unpaired_electrons": {"+1": 0, "0": 1, "-1": null}, "capture_of_a_carrier": {"charge_before": 0, "captures": "hole", "zero_phonon_line_eV": 3.48, "relaxation_energy_eV": 0.77, "mean_phonon_energy_meV": 92, "huang_rhys_factor": 8.3, "classical_barrier_to_nonradiative_capture_eV": 2.4, "emission_peak_if_radiative_eV": 2.71, "emission_width_at_300_K_eV": 0.65}}, "ground_state": {"method": "r²SCAN", "program": "our DFT code", "energy_above_hull_meV_per_atom": 52, "magnetic_order": "none"}, "notes_on_the_results": {"notes": ["Aligned by the mean electrostatic potential, HSE06's valence-band top lies 0.84 eV below r²SCAN's, and its conduction-band bottom 0.35 eV above r²SCAN's, whose gap is 3.66 eV with the supercell's settings. Unless it is said below, a deep level stays put while those edges move, so its depth changes by that edge's shift.", "At a charge of +1, it has 1 O at 0.98 Å. At a charge of 0, with one unpaired electron and 63% of the atoms' spin on one Mo, it has 1 O at 0.98 Å. At a charge of −1, it has 1 O at 0.98 Å.", "These energies put the crystal 52 meV per atom above its competing phases of other formulas, so it is taken as level with them, which narrows the chemical potentials' range or fixes them. From H₂ gas at 1000 K and 1 bar, whatever else that would form, H⁺ costs −2.45 eV with the Fermi level at the valence-band top.", "Where a closed shell's last filled and first empty orbitals lay close in energy and were at least partly localised, our DFT code relaxed it in r²SCAN both without spin and as a triplet. For the charge of −1, where they lay 0.21 eV apart, the triplet lies 0.28 eV higher than the closed shell once the spread carriers have moved with the band edges (0.07 eV lower before). So the spin at −1 is unsure in r²SCAN. No state with opposed spins and no net moment was sought.", "At a charge of 0 the defect can capture a hole from the valence-band top, which frees 3.48 eV. The atoms then move, by 2.3 amu^½ Å in mass-weighted distance, and give 0.77 eV to phonons, so the emission peaks at 2.71 eV. Of that relaxation, 0.29 eV is the correction for the cell's size, mostly for the ions' polarisation beyond it. The motion and its forces are only those within the cell. By the forces that set off that motion, the phonons' mean energy is 92 meV, and so the Huang–Rhys factor is 8.3. That makes the band 0.63 eV wide at half its height in the cold, and 0.65 eV at 300 K. The two states' parabolas cross 2.4 eV up, which is the classical barrier to capture without light. Any error in HSE06's gap passes into these energies. Stiff modes rule the phonons' mean energy, so the Huang–Rhys factor is a lower bound. The hole is taken from its band's edge, though by this method it first traps itself in this crystal, by 0.77 eV, which would lower the zero-phonon line by as much. In our tests in GaN, this method's emission peaks were 0.15 to 0.9 eV too low.", "At a charge of +1 at least one starting structure didn't settle, or rearranged the whole cell, and is left out. In r²SCAN the lowest state at a charge of −1 came from the proton's own structure, and lies 0.32 eV below the best from the other starting structures. From +1 to that state the H stays bonded to O, and the highest filled orbital then has its largest share, 38%, on one Mo.", "H is bonded at −1 as it is at +1, so it isn't a hydride there, and the two electrons are on the host.", "H₂ and O₂ are taken as no richer than at 1000 K and 1 bar, and all else is at 0 K. Steam and hydrogen's other gaseous compounds are counted only as solids at 0 K, so in a crystal that hydrogen reduces easily the true formation energy is higher. With the Fermi level less than 2.20 eV above the valence-band top its energy is below zero, so it would form until it had pushed the Fermi level back. No growth is in equilibrium with so unstable a crystal. Its own atoms' chemical potentials are on average 0.05 eV higher than those that are used, and one element's may be many times that, which would shift the formation energies, but not the levels.", "The level (0/−1) lies inside r²SCAN's own conduction band, and would leave the gap if it moved with that edge to HSE06's. By this method, the last electron at a charge of −1 is bound hardly more deeply, if at all, than one that traps itself in the perfect crystal, which gains 0.72 eV with its self-interaction avoided. So it may belong or pass to the host, and that charge may not be stable. Only its likeliest places were calculated, so a lower one may have been missed. Only the nearest neighbours are listed, so longer bonds may be left out. In such a compound of Mo, HSE06's gap may be too wide as well as too narrow, and the levels' depths err with it. The edges' error also passes into the formation energies of charged states, and of those with a shallow or localised carrier.", "The remaining notes are on the crystal's structure and ground state.", "The crystal's relaxation moved far from the starting structure."], "on_the_method": {"known_error": "This sort of defect wasn't checked systematically, but donors' levels deeper than 0.1 eV were 0.4 eV from measured ones on average, and anion vacancies' 0.6 eV; formation energies were 0.5 eV off for Schottky and Frenkel pairs, nearly all in halides, and a like calculation of neutral oxygen vacancies was 0.8 eV off."}}, "run_times": {"this_property": ["Our DFT code, r²SCAN single point (20 atoms, 36 k-points): 18 s on 4 vCPUs (AMD EPYC).", "Our DFT code, HSE06 single point with band energies (20 atoms, 20 k-points, bands at 4 k-points): 2.8 min on 16 vCPUs (Intel Xeon).", "Our DFT code, r²SCAN single point with band energies (20 atoms, 60 k-points, bands at 4 k-points): 26 s on 4 vCPUs (AMD EPYC).", "Our DFT code, r²SCAN DFPT Γ-point phonons, permittivity and Born charges with their ground state (20 atoms, 36 k-points, further k-points of its own for the field's response): 78 s on 16 vCPUs (AMD EPYC).", "pydefect, finite-size charge corrections, 15 runs: 2 to 3 s each on 4 vCPUs (AMD EPYC), summing to 38 s.", "Our DFT code, r²SCAN relaxation of a supercell's atoms, to compare its spins, 2 runs (61 atoms, 1 k-point): 73 s (3 steps) and 4.3 min (spin-polarised, 5 steps) on 4 vCPUs (Intel Xeon).", "Its runs, timed or not, include those on the perfect crystal, and any on an element, but not those behind its hull of competing phases."]}}